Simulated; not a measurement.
{"formula": "YbAgGe", "space_group": "P-62m", "property": "the elastic constants, and the bulk, shear and Young's moduli", "method": {"name": "small strains, starting from the crystal as relaxed in vdW-DF2", "program": "VASP 6.6.1", "run_in": "vdW-DF2", "as_run": ["VASP strained the relaxed crystal, in vdW-DF2."], "by_quantity": ["bulk modulus: vdW-DF2, Hill's mean"], "in_general": "The cell is strained slightly along each independent direction, its atoms are relaxed, and the elastic constants are read from the stresses, in the ground state's own method and magnetic order. The moduli are Hill's means for a dense polycrystal at 0 K. They say how a perfect crystal gives at first, and nothing of when it yields or breaks. Our DFT code, VASP or ABINIT gives the forces and stresses, and our own scripts fit the constants to them. Outside our DFT code they also relax the atoms, and they correct VASP's stress for its cutoff."}, "notes": ["VASP strained the relaxed crystal, in vdW-DF2."], "caution": "Some of these results are doubtful; see the notes after them.", "values": {"bulk_modulus_in_GPa": 45, "shear_modulus_in_GPa": 14, "Young's_modulus_in_GPa": 38}, "structure": {"cell": {"a": 7.647, "c": 4.189}, "sites": [["Yb", "3f", 0.4106, 0, 0], ["Ag", "3g", 0.7384, 0, 0.5], ["Ge", "1a", 0, 0, 0], ["Ge", "2d", "1/3", "2/3", 0.5]], "relaxed_in": "vdW-DF2", "starting_structure": "a measured one from the Crystallography Open Database"}, "notes_on_the_results": {"notes": ["Elastic constants in GPa (atoms relaxed under strains of about 2%, x along a and y in the plane of a and b): C₁₁ = 61.3, C₁₂ = 27.0, C₁₃ = 46.7, C₃₃ = 56.1, C₄₄ = 32.0.", "A polycrystal, by Hill's mean: bulk modulus 44.9 GPa, shear modulus 13.9 GPa, Young's modulus 37.9 GPa, Poisson's ratio 0.36. The crystal is so anisotropic that the mean is only a rough guide, since Reuss's and Voigt's bounds put the shear modulus between 7.7 and 20.1 GPa."]}, "run_times": {"this_calculation": ["The learned potential PET-OMat, finite-difference Hessian to precondition DFT's relaxation, 4 runs (9 atoms): 9 s each on 4 vCPUs (AMD EPYC), summing to 36 s.", "VASP, vdW-DF2 relaxation in a fixed cell for the elastic constants, 4 runs (9 atoms, 896 k-points): from 21 min to 2.9 h (both of those: 3 steps) on 16 vCPUs (AMD EPYC), summing to 5.8 h.", "Together these used 94 vCPU-hours."]}}